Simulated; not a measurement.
{"formula": "Zr2VCo3", "space_group": "P6_3/mmc", "property": "magnetic ground state among collinear orders", "method": {"name": "r²SCAN", "program": "dft", "known_error": "On metals of V to Ni other than oxides and halides in our tests, it told rightly whether a magnet has a net moment or is an antiferromagnet in 82 of 96, made strong magnets' net moments 14% too large on average, and gave moments to 13 of 22 that have no magnetic order. Its competing phases and elements may have used any of our builds. Put on one zero, their energies agreed within 0.13 meV per atom in nine of ten, but about one magnetic run in fifty ended in another state."}, "notes": ["The moments are spins alone, and a site's is that within a sphere whose radius is about 0.4 of its atom's shortest bond.", "r²SCAN puts the magnetic metals Cr, Fe and Co too low in energy beside many of their compounds, so one that has been made can seem unstable, most of all where that element is among its competing phases.", "Plain r²SCAN's moments in the antiferromagnetic metals that we tested were about right where the measured ones are large, but 1 to 2 μB too high where those are about 2 μB or less. Plain r²SCAN also gives moments, small or large, to many metals that have no magnetic order."], "caution": "Some of these results are doubtful; see the notes after them.", "values": {"magnetic_order": "antiferromagnetic", "kind_of_order_is_decided_in_this_method": false, "net_moment_μB_per_formula_unit": 0.0, "list_of_orders": [{"order": "the ground state's order (spins opposed in 2/3 of the Co–Co pairs at 2.50 Å, none at 2.57 Å and all at 4.08 Å)", "energy_meV_per_magnetic_atom": -1.5}, {"order": "no moments", "energy_meV_per_magnetic_atom": 0}, {"order": "spins opposed in none of the Co–Co pairs at 2.50 Å, none at 2.57 Å and all at 4.08 Å (0.8 μB on Co)", "energy_meV_per_magnetic_atom": 0.5}]}, "structure": {"cell": {"a": 5.079, "c": 7.618}, "sites": [["Zr", "4f", "1/3", "2/3", 0.0595], ["V", "2a", 0, 0, 0], ["Co", "6h", 0.8306, 0.6612, 0.25]], "relaxed_in": "r²SCAN", "starting_structure": "a calculated one from the Alexandria database"}, "ground_state": {"method": "r²SCAN", "program": "dft", "energy_above_hull_meV_per_atom": 62}, "notes_on_the_results": {"notes": ["By their coarse meshes of k-points, the list's energies can be several meV off.", "Another structure of this formula, one from the Materials Project in space group R-3m, lies 10 meV per atom below the crystal.", "The magnetic order is undecided, since the lowest states are too close to rank with confidence. The values are for one of them. Spins are opposed in 2/3 of the Co–Co pairs at 2.50 Å and in none at 2.58 Å. DFT often gives a metal weak moments that the real one lacks, so this one's may not be real.", "This is the lowest state found from 13 collinear starts. The list's distances and energies, per Co, are from rougher runs with fewer k-points, on the structure relaxed from parallel spins. With the two compared states relaxed and with the full k-points, this state lies 3.1 meV per Co below the state without moments."]}}